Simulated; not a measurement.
{"material": "P2₁2₁2 Pd₇Se₄(100) on Fd-3m LaNi₂(100)", "family": "joints between two conductors", "design": {"substrate": "LaNi2", "film": "Pd7Se4", "fit": 1}, "method": "One abrupt interface between two stoichiometric slabs in vacuum, at 0 K, with the film strained to the substrate. Indices are on the axes of each space group's standard setting. Each crystal was relaxed beforehand in r²SCAN+rVV10 in VASP. The learned potential PET-MAD ranked its faces and endings, and with D3 chose the arrangement, and but for magnetic metals and some other magnets set the film's thinning and inner displacements and each slab's far face, which DFT holds as they are. r²SCAN+rVV10 in our DFT code (PAW, 480 eV, dipole correction) relaxed up to 6 Å on each side of the interface, and the same atoms of each slab alone, for up to three pairs of endings. The values are those of the pair with the highest work of separation less the cost of its two cuts, which is the potential's less what the bare slabs gain in DFT. That pair's bare film is then compared, by its shape, with a table, made once beforehand, of the substrates that this library's calculations relaxed for the same cut of its face. Here the most like of them lies clearly above the lowest in a cell that tiles this one, of those with no more paired anions. So the film is also started from that lowest slab, strained to fit, and relaxed and run in the same way as the search's. It ends 0.17 J/m² lower, so the work of separation, the film's bare levels and the contact potential are that film's.", "check_against_measurements": {"summary": "The works were compared with published values for 30 pairs. The 6 pairs of solid elements, whose values rest on estimated surface energies, were 0.27 J/m² off (root mean square), but the 24 of a metal on a carbide, nitride or boride, mostly measured as liquid drops and then raised by 28% (the median by which the solid metals' calculated surface energies exceed their liquids' measured surface tensions), were 1.3 J/m² too high on average, and their differences hardly beat predicting none (1.15 against 1.26 J/m²). The work functions of 41 faces, nearly all of elements, were 0.31 eV off, and 0.11 eV too low on average. Works between other compounds, and the distance, are unchecked. About a fifth of the library was added after this comparison: most of its magnets, ordered alloys and semimetals, every crystal of over 24 atoms, and those with Pr, Nd or a noble gas.", "properties": {"work of separation": {"bar": "missed, with an error in a change of 1.18 J/m², against a bar of 0.45 and 1.44 for predicting no change", "least_change_taken_as_resolved": "1.45 J/m²"}, "contact potential": {"bar": "missed, with an error in a change of 0.41 eV, against a bar of 0.30 and 0.82 for predicting no change", "least_change_taken_as_resolved": "0.45 eV"}}}, "warnings": ["Nothing tests how far the two crystals would react in time, or whether this interface could be grown. Other faces, endings or oxygen contents can give very different values."], "caution": "Some of these results are doubtful; see the notes after them.", "substrate": {"formula": "LaNi2", "space_group": "Fd-3m", "lattice_lengths_A": [7.277, 7.277, 7.277], "face": "(100)", "cells_in_the_ending": 1, "outer_planes_before_relaxing": "La, Ni₂ at 0.9 Å, La at 1.8 Å, Ni₂ at 2.7 Å", "on_the_relaxed_bare_face": "each element's outermost atom lies at a depth of 0.0 Å for La and 2.1 Å for Ni", "bare_work_function_eV": 2.51}, "film": {"formula": "Pd7Se4", "space_group": "P2_12_12", "lattice_lengths_A": [6.988, 10.298, 5.315], "face": "(100)", "cells_in_the_ending": 1, "outer_planes_before_relaxing": "PdSe, Pd₂ at 0.6 Å, PdSe₂ at 1.3 Å, Pd₂ at 2.1 Å", "on_the_relaxed_bare_face": "each element's outermost atom lies at a depth of 0.0 Å for Se and 1.1 Å for Pd", "note": "The lattice lengths are the unstrained crystal's, and the bare levels the strained film's.", "bare_work_function_eV": 5.13}, "fit": "1 cell of Pd₇Se₄(100) on 2 of LaNi₂(100), with [001] along [011], in 53.0 Å² and 86 atoms; the film is strained by −0.1% and −3.2% in the plane and +3.0% along its normal", "values": {"work_of_separation_J_per_m2": 3.33, "shortest_distance_across_A": 2.4, "contact_potential_eV": 2.63}, "standard_errors": {"work_of_separation_J_per_m2": 0.06, "shortest_distance_across_A": 0.05, "contact_potential_eV": 0.03}, "definitions": {"work_of_separation_J_per_m2": "The energy to part the interface into two relaxed slabs, with the film still strained.", "shortest_distance_across_A": "The shortest distance between an atom of the substrate and one of the film.", "contact_potential_eV": "The film's work function less the substrate's, on the bare faces that join.", "standard_errors": "Rough allowances for tied endings or joined cells, a field in a slab, charge in r²SCAN's bands or a semimetal's gap on the k-mesh. They aren't statistical, and leave out the method's own error."}, "search": ["the learned potential PET-MAD, with D3's dispersion, relaxed 96 placings of 9 pairs of endings, and has a work of separation of 3.57 J/m² for this one, against its own bare slabs", "LaNi₂ ends, before relaxing and in one cell of its face, in La, Ni₂ at 0.9 Å, La at 1.8 Å, Ni₂ at 2.7 Å", "Pd₇Se₄ ends, before relaxing and in one cell of its face, in PdSe, Pd₂ at 0.6 Å, PdSe₂ at 1.3 Å, Pd₂ at 2.1 Å", "Pd₇Se₄ is chiral, and the search may have laid it in either hand"], "other_endings": ["with Pd₇Se₄ ending in Pd, PdSe at 0.9 Å, Pd₂ at 1.4 Å, PdSe₂ at 2.2 Å, the search's own cells rank 0.04 J/m² behind in the same DFT, and that pair was taken no further", "with Pd₇Se₄ ending in Se, Pd₂ at 0.5 Å, PdSe₂ at 1.2 Å, Pd₂ at 2.0 Å, the search's own cells rank 0.24 J/m² behind in the same DFT, and that pair was taken no further", "another pair of endings ties with the first, in this ranking or in the potential's alone, so its values could have come first"], "bonding": "shortest distance across 2.40 Å (Se–Ni, the film's atom first); contacts within 1.17 times their covalent radii and 0.7 Å of both atoms' shortest: Se–Ni 1.9 per nm² at 2.40 Å, Pd–Ni 9.4 per nm² at 2.45–2.71 Å, Pd–La 17.0 per nm² at 2.62–3.35 Å, Se–La 13.2 per nm² at 2.91–3.39 Å", "structure": {"cell_A": [[5.145, 0.0, 0.0], [0.0, 10.291, 0.0], [0.0, 0.0, 40.32]], "symbols": "Ni Ni La Ni Ni La Ni Ni La Ni Ni La Ni Ni La Ni Ni La Ni Ni La Ni Ni La Ni Ni La Ni Ni La Ni Ni La Ni Ni La Ni Ni La Ni Ni La Pd Se Pd Pd Pd Se Se Pd Pd Se Pd Pd Se Pd Pd Pd Se Se Pd Pd Se Pd Pd Se Pd Pd Pd Se Se Pd Pd Se Pd Pd Se Pd Pd Pd Se Se Pd Pd Se Pd", "substrate_atoms": 42, "positions_from_the_learned_potential_A": [[0.0, 3.86, 7.06], [0.0, 1.29, 7.06], [2.57, 2.58, 7.1], [3.78, 10.29, 8.58], [1.37, 0.0, 8.58], [0.0, 2.57, 9.39], [2.57, 1.32, 10.31], [2.57, 3.83, 10.31], [0.0, 10.29, 11.2], [1.29, 2.57, 12.12], [3.86, 2.57, 12.12], [2.57, -0.0, 13.03], [5.13, 3.84, 13.93], [0.02, 1.29, 13.89], [2.58, 2.61, 14.8], [3.94, 10.24, 15.61], [1.36, 10.23, 15.6], [0.0, 2.16, 16.82], [2.69, 1.2, 17.39], [2.47, 3.86, 17.12], [4.18, 1.62, 20.38], [0.0, 9.01, 7.06], [0.0, 6.43, 7.06], [2.57, 7.73, 7.1], [3.78, 5.14, 8.58], [1.37, 5.15, 8.58], [0.0, 7.72, 9.39], [2.57, 6.47, 10.31], [2.57, 8.97, 10.31], [0.0, 5.14, 11.2], [1.29, 7.72, 12.12], [3.86, 7.72, 12.12], [2.57, 5.15, 13.03], [0.03, 8.96, 13.9], [5.14, 6.45, 13.89], [2.64, 7.68, 15.03], [3.86, 5.19, 15.65], [1.11, 5.19, 15.67], [0.13, 8.56, 17.76], [2.31, 6.36, 17.41], [2.72, 9.11, 17.47], [4.3, 5.09, 18.7], [2.97, 4.85, 33.17], [3.41, 0.85, 33.26], [1.72, 2.47, 32.79], [5.07, 6.74, 32.43], [3.3, 9.08, 31.92], [0.8, 9.0, 32.0], [5.1, 4.12, 32.32], [5.0, 1.06, 31.47], [1.62, 5.26, 30.93], [3.39, 6.82, 30.67], [3.38, 3.12, 30.74], [1.65, 8.28, 29.75], [1.52, 1.78, 29.77], [3.29, 0.23, 29.35], [5.06, 6.25, 29.02], [1.61, 3.93, 28.42], [4.17, 3.92, 28.47], [5.04, 9.19, 28.4], [5.12, 1.66, 27.81], [3.34, 7.75, 27.56], [1.53, 6.21, 27.19], [1.75, 9.96, 27.08], [3.27, 4.82, 26.22], [3.49, 1.07, 26.1], [1.69, 2.61, 25.75], [5.04, 6.81, 25.49], [3.41, 9.08, 24.91], [0.87, 9.11, 24.84], [5.07, 3.97, 24.85], [5.07, 1.13, 24.22], [1.67, 5.38, 23.94], [3.49, 6.92, 23.6], [3.2, 3.07, 23.53], [1.74, 8.24, 22.58], [1.46, 1.75, 22.36], [3.3, 0.09, 22.34], [4.97, 6.58, 21.65], [1.48, 4.19, 21.35], [4.06, 4.29, 21.53], [5.11, 9.11, 21.08], [1.64, 2.77, 19.12], [3.18, 8.1, 19.92], [1.59, 6.29, 19.71], [1.58, 0.09, 19.5]], "relaxed_positions_A": [[0.0, 3.86, 7.06], [0.0, 1.29, 7.06], [2.57, 2.58, 7.1], [3.78, 10.29, 8.58], [1.37, 0.0, 8.58], [0.0, 2.57, 9.39], [2.57, 1.32, 10.31], [2.57, 3.83, 10.31], [0.0, 10.29, 11.2], [1.29, 2.57, 12.12], [3.86, 2.57, 12.12], [2.57, 0.0, 13.03], [5.14, 3.81, 13.92], [0.02, 1.27, 13.9], [2.59, 2.6, 14.8], [3.92, 10.24, 15.65], [1.35, 10.22, 15.63], [0.01, 2.18, 16.81], [2.64, 1.17, 17.42], [2.51, 3.82, 17.16], [4.15, 1.64, 20.38], [0.0, 9.01, 7.06], [0.0, 6.43, 7.06], [2.57, 7.73, 7.1], [3.78, 5.14, 8.58], [1.37, 5.15, 8.58], [0.0, 7.72, 9.39], [2.57, 6.47, 10.31], [2.57, 8.97, 10.31], [0.0, 5.14, 11.2], [1.29, 7.72, 12.12], [3.86, 7.72, 12.12], [2.57, 5.15, 13.03], [0.02, 8.95, 13.91], [5.15, 6.46, 13.89], [2.63, 7.67, 15.04], [3.87, 5.16, 15.66], [1.13, 5.14, 15.64], [0.12, 8.56, 17.82], [2.3, 6.3, 17.38], [2.69, 9.09, 17.5], [4.28, 5.11, 18.75], [2.97, 4.9, 33.19], [3.41, 0.9, 33.29], [1.72, 2.52, 32.82], [5.06, 6.78, 32.45], [3.29, 9.12, 31.95], [0.79, 9.05, 32.02], [5.1, 4.16, 32.35], [5.0, 1.11, 31.49], [1.61, 5.3, 30.95], [3.38, 6.87, 30.7], [3.38, 3.16, 30.77], [1.65, 8.33, 29.78], [1.51, 1.82, 29.8], [3.29, 0.28, 29.38], [5.06, 6.29, 29.05], [1.61, 3.98, 28.45], [4.17, 3.96, 28.5], [5.03, 9.24, 28.43], [5.12, 1.7, 27.84], [3.33, 7.8, 27.59], [1.53, 6.26, 27.22], [1.75, 10.01, 27.11], [3.27, 4.86, 26.25], [3.48, 1.11, 26.13], [1.68, 2.65, 25.77], [5.04, 6.85, 25.52], [3.41, 9.12, 24.92], [0.87, 9.17, 24.86], [5.07, 4.02, 24.9], [5.06, 1.2, 24.26], [1.66, 5.44, 23.96], [3.5, 6.95, 23.62], [3.21, 3.13, 23.59], [1.79, 8.28, 22.58], [1.46, 1.81, 22.43], [3.31, 0.16, 22.37], [5.01, 6.59, 21.67], [1.53, 4.23, 21.36], [4.1, 4.31, 21.56], [5.11, 9.15, 21.15], [1.58, 2.75, 19.16], [3.21, 8.11, 19.97], [1.61, 6.33, 19.68], [1.54, 0.07, 19.55]], "largest_force_eV_per_A": 0.024}, "notes_on_the_results": {"warnings": ["The joined cell has rearranged, moving an atom of La in LaNi₂ by 2.7 Å and an atom of Pd in Pd₇Se₄ by 2.4 Å, and another search could end elsewhere.", "The crystals have begun to react or mix, and the values include that. These atoms have lost at least half of their shortest bonds to their own crystal, and are bonded to the other: 1 La of LaNi₂ (from Ni to Pd) and 1 Pd of Pd₇Se₄ (from Se to Ni).", "Alone, the slab of LaNi₂ has rearranged, moving an atom of La by 3.8 Å. Its bare levels are that slab's, and the work is measured against it.", "Alone, the slab of Pd₇Se₄ has rearranged, moving an atom of Se by 2.0 Å. Its bare levels are that slab's, and the work is measured against it.", "The joined cell is the search's own, and wasn't started again from the lower bare film, so it may not be the lowest. A lower one would have a higher work, and could have another line-up and dipole.", "The comparison with measurements had each search's own bare slabs and joined cell, so it doesn't test a work that is found this way."]}, "run_times": ["structure search with the learned potential PET-MAD and D3 (86 atoms): 397 s on 16 vCPUs (AMD EPYC).", "r²SCAN+rVV10 relaxation of a slab in our DFT code, 7 runs (42 to 86 atoms): 58 to 362 s each on 16 vCPUs (AMD EPYC, Intel Xeon).", "r²SCAN+rVV10 single point of a slab in our DFT code, 7 runs (42 to 86 atoms): 66 to 352 s each on 16 vCPUs (AMD EPYC, Intel Xeon).", "r²SCAN+rVV10 relaxation of the film that starts from the table's slab in our DFT code (44 atoms): 105 s on 16 vCPUs (Intel Xeon).", "r²SCAN+rVV10 single point of the film that starts from the table's slab in our DFT code (44 atoms): 172 s on 16 vCPUs (Intel Xeon)."]}